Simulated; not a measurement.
{"series": "Core levels after a step on amorphous SiO₂ with 4.1 OH per nm²: SiH(NMe₂)₃ loses one NMe₂ after another, the first as it arrives from the gas", "what_changes": "the number of ligands already lost", "about": "These values are gathered from the members' own records, and the series may have further members that aren't given here. A pair of members is compared in the methods that have both. The methods disagree on it if two put it in opposite orders, each by more than any stated margin, and it's otherwise too close to tell if one is within that margin. Signs are counted likewise. A percentage is null where the mean size is within the margin. Agreement between methods doesn't show that they're right.", "quantities": [{"quantity": "Si 2p3/2 binding energy from the clean face's vacuum level, in eV", "methods_and_checks": ["Plane-wave PAW DFT in VASP 6.6.1, as the difference of total energies with and without a core hole, corrected on a surface for the hole's periodic images. Each functional takes the same structure, which r²SCAN+rVV10 in our DFT code relaxed, mostly from a learned potential's proposal. Each element's binding energies are tied to one measured line, so the functionals' agreement on their size shows little, and it's their changes between members that test them. The runs have a frozen core, and on our test molecules r²SCAN's 2p shifts of Al, Si, P and S were on average 6 to 7% larger than all-electron PySCF's, by up to 0.6 eV, and some metals' were off by as large a share or more. A small shift whose initial- and final-state parts nearly cancel can be off by a larger one. A member with unlike atoms of an element gives the sort that its note names. Unless the quantity names an element, that atom can be of another element from one member to the next, as the one that binds comes first. Outside metals each face has its own zero, its vacuum level, so a change of binding energy between faces includes that of their potentials, and spectra wouldn't show it as it stands. Members can differ in their site and coverage, and their own records have the known errors."], "members": [{"member": "0", "note": "2p3/2 of Si in C4H13N2Si, bonded to H and 2 N, and to O of the surface; its sort is unchecked against measurements", "r²SCAN": 107.25, "HSE06": 107.3, "PBEsol": 107.11}, {"member": "1", "note": "2p3/2 of Si in C2H7NSi, bonded to H and N, and to 2 O of the surface; its sort is unchecked against measurements", "r²SCAN": 107.79, "HSE06": 107.85, "PBEsol": 107.61}], "agreement": {"margin": 0.1, "all methods": {"on_each_member's_sign": {"agree": 2, "disagree": 0}, "on_each_pair's_order": {"agree": 1, "disagree": 0}}, "HSE06 against r²SCAN": {"on_each_member's_sign": {"agree": 2, "disagree": 0}, "on_each_pair's_order": {"agree": 1, "disagree": 0}, "mean_difference": 0.055, "mean_absolute_difference_as_percent_of_the_mean_size": 0.1, "mean_absolute_difference_in_changes_between_members_as_percent_of_their_mean_size": 1.9}, "PBEsol against r²SCAN": {"on_each_member's_sign": {"agree": 2, "disagree": 0}, "on_each_pair's_order": {"agree": 1, "disagree": 0}, "mean_difference": -0.16, "mean_absolute_difference_as_percent_of_the_mean_size": 0.1, "mean_absolute_difference_in_changes_between_members_as_percent_of_their_mean_size": 7.4}}}, {"quantity": "N 1s binding energy from the clean face's vacuum level, in eV", "methods_and_checks": ["Plane-wave PAW DFT in VASP 6.6.1, as the difference of total energies with and without a core hole, corrected on a surface for the hole's periodic images. Each functional takes the same structure, which r²SCAN+rVV10 in our DFT code relaxed, mostly from a learned potential's proposal. Each element's binding energies are tied to one measured line, so the functionals' agreement on their size shows little, and it's their changes between members that test them. The runs have a frozen core, and on our test molecules r²SCAN's 2p shifts of Al, Si, P and S were on average 6 to 7% larger than all-electron PySCF's, by up to 0.6 eV, and some metals' were off by as large a share or more. A small shift whose initial- and final-state parts nearly cancel can be off by a larger one. A member with unlike atoms of an element gives the sort that its note names. Unless the quantity names an element, that atom can be of another element from one member to the next, as the one that binds comes first. Outside metals each face has its own zero, its vacuum level, so a change of binding energy between faces includes that of their potentials, and spectra wouldn't show it as it stands. Members can differ in their site and coverage, and their own records have the known errors."], "members": [{"member": "0", "note": "1s of N in C4H13N2Si, bonded to 2 C and Si; the mean of 1 at 404.12 and 1 at 404.62 in r²SCAN; its sort is unchecked against measurements", "r²SCAN": 404.37, "HSE06": 404.42, "PBEsol": 404.48}, {"member": "1", "note": "1s of N in C2H7NSi, bonded to 2 C and Si; its sort is unchecked against measurements", "r²SCAN": 404.37, "HSE06": 404.4, "PBEsol": 404.49}], "agreement": {"margin": 0.1, "all methods": {"on_each_member's_sign": {"agree": 2, "disagree": 0}, "on_each_pair's_order": {"agree": 0, "disagree": 0, "too_close_to_tell": 1}}, "HSE06 against r²SCAN": {"on_each_member's_sign": {"agree": 2, "disagree": 0}, "on_each_pair's_order": {"agree": 0, "disagree": 0, "too_close_to_tell": 1}, "mean_difference": 0.04, "mean_absolute_difference_as_percent_of_the_mean_size": 0.0, "mean_absolute_difference_in_changes_between_members_as_percent_of_their_mean_size": null}, "PBEsol against r²SCAN": {"on_each_member's_sign": {"agree": 2, "disagree": 0}, "on_each_pair's_order": {"agree": 0, "disagree": 0, "too_close_to_tell": 1}, "mean_difference": 0.115, "mean_absolute_difference_as_percent_of_the_mean_size": 0.0, "mean_absolute_difference_in_changes_between_members_as_percent_of_their_mean_size": null}}}, {"quantity": "C 1s binding energy from the clean face's vacuum level, in eV", "methods_and_checks": ["Plane-wave PAW DFT in VASP 6.6.1, as the difference of total energies with and without a core hole, corrected on a surface for the hole's periodic images. Each functional takes the same structure, which r²SCAN+rVV10 in our DFT code relaxed, mostly from a learned potential's proposal. Each element's binding energies are tied to one measured line, so the functionals' agreement on their size shows little, and it's their changes between members that test them. The runs have a frozen core, and on our test molecules r²SCAN's 2p shifts of Al, Si, P and S were on average 6 to 7% larger than all-electron PySCF's, by up to 0.6 eV, and some metals' were off by as large a share or more. A small shift whose initial- and final-state parts nearly cancel can be off by a larger one. A member with unlike atoms of an element gives the sort that its note names. Unless the quantity names an element, that atom can be of another element from one member to the next, as the one that binds comes first. Outside metals each face has its own zero, its vacuum level, so a change of binding energy between faces includes that of their potentials, and spectra wouldn't show it as it stands. Members can differ in their site and coverage, and their own records have the known errors."], "members": [{"member": "0", "note": "1s of C in C4H13N2Si, bonded to 3 H and N; its sort is unchecked against measurements", "r²SCAN": 291.3, "HSE06": 291.31, "PBEsol": 291.23}, {"member": "1", "note": "1s of C in C2H7NSi, bonded to 3 H and N; its sort is unchecked against measurements", "r²SCAN": 291.43, "HSE06": 291.46, "PBEsol": 291.38}], "agreement": {"margin": 0.1, "all methods": {"on_each_member's_sign": {"agree": 2, "disagree": 0}, "on_each_pair's_order": {"agree": 1, "disagree": 0}}, "HSE06 against r²SCAN": {"on_each_member's_sign": {"agree": 2, "disagree": 0}, "on_each_pair's_order": {"agree": 1, "disagree": 0}, "mean_difference": 0.02, "mean_absolute_difference_as_percent_of_the_mean_size": 0.0, "mean_absolute_difference_in_changes_between_members_as_percent_of_their_mean_size": 15.4}, "PBEsol against r²SCAN": {"on_each_member's_sign": {"agree": 2, "disagree": 0}, "on_each_pair's_order": {"agree": 1, "disagree": 0}, "mean_difference": -0.06, "mean_absolute_difference_as_percent_of_the_mean_size": 0.0, "mean_absolute_difference_in_changes_between_members_as_percent_of_their_mean_size": 15.4}}}, {"quantity": "shift from the substrate's own line, of a surface atom that the species has changed, in eV", "methods_and_checks": ["Plane-wave PAW DFT in VASP 6.6.1, as the difference of total energies with and without a core hole, corrected on a surface for the hole's periodic images. Each functional takes the same structure, which r²SCAN+rVV10 in our DFT code relaxed, mostly from a learned potential's proposal. Each element's binding energies are tied to one measured line, so the functionals' agreement on their size shows little, and it's their changes between members that test them. The runs have a frozen core, and on our test molecules r²SCAN's 2p shifts of Al, Si, P and S were on average 6 to 7% larger than all-electron PySCF's, by up to 0.6 eV, and some metals' were off by as large a share or more. A small shift whose initial- and final-state parts nearly cancel can be off by a larger one. A member with unlike atoms of an element gives the sort that its note names. Unless the quantity names an element, that atom can be of another element from one member to the next, as the one that binds comes first. Outside metals each face has its own zero, its vacuum level, so a change of binding energy between faces includes that of their potentials, and spectra wouldn't show it as it stands. Members can differ in their site and coverage, and their own records have the known errors."], "members": [{"member": "0", "note": "1s of surface O bonded to Si, and to Si of the species; its sort is unchecked against measurements", "r²SCAN": -0.18, "HSE06": -0.18, "PBEsol": -0.14}, {"member": "1", "note": "1s of surface O bonded to Si, and to Si of the species; its sort is unchecked against measurements", "r²SCAN": -0.08, "HSE06": -0.07, "PBEsol": -0.05}], "agreement": {"margin": 0.1, "all methods": {"on_each_member's_sign": {"agree": 1, "disagree": 0, "too_close_to_tell": 1}, "on_each_pair's_order": {"agree": 0, "disagree": 0, "too_close_to_tell": 1}}, "HSE06 against r²SCAN": {"on_each_member's_sign": {"agree": 1, "disagree": 0, "too_close_to_tell": 1}, "on_each_pair's_order": {"agree": 0, "disagree": 0, "too_close_to_tell": 1}, "mean_difference": 0.005, "mean_absolute_difference_as_percent_of_the_mean_size": 3.8, "mean_absolute_difference_in_changes_between_members_as_percent_of_their_mean_size": null}, "PBEsol against r²SCAN": {"on_each_member's_sign": {"agree": 1, "disagree": 0, "too_close_to_tell": 1}, "on_each_pair's_order": {"agree": 0, "disagree": 0, "too_close_to_tell": 1}, "mean_difference": 0.035, "mean_absolute_difference_as_percent_of_the_mean_size": 26.9, "mean_absolute_difference_in_changes_between_members_as_percent_of_their_mean_size": null}}}]}